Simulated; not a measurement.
{"series": "Permittivity and gap: perovskite SrHfO₃ with 1 In for Hf in 8 formula units, made neutral, in the lowest arrangement found, stress-free", "what_changes": "what makes it neutral", "about": "These values are gathered from the members' own records, and the series may have further members that aren't given here. A pair of members is compared in the methods that have both. The methods disagree on it if two put it in opposite orders, each by more than any stated margin, and it's otherwise too close to tell if one is within that margin. Signs are counted likewise. A percentage is null where the mean size is within the margin. Agreement between methods doesn't show that they're right.", "quantities": [{"quantity": "1000 over the mean static permittivity", "methods_and_checks": ["DFT in VASP at 0 K, in small ordered cells, from structures that the learned potential PET-MAD proposed. Each functional has its own relaxations. A ferroelectric cell's permittivity is that of one frozen domain. So a dopant or strain that makes it more polar can lower it here, and yet raise it at room temperature, by bringing the Curie point nearer. No such permittivity has a check against measurements. Of the checks against measurements that bear on such cells, r²SCAN+rVV10 passed 2 and missed 1, as the members' records say. It missed the check of changes with doping and alloying. A doped cell is one arrangement in one shape of cell, either of which can decide the sign of a change."], "members": [{"member": "1 F for O", "note": "By formal charges, its ions' shifts give a polarisation in µC/cm² of 1.4 in r²SCAN+rVV10, 1.4 in PBEsol and 1.4 in the LDA.", "r²SCAN+rVV10": 40.7, "PBEsol": 37.6, "LDA": 40.6}, {"member": "1 Nb for Hf", "note": "As the cell repeats, its added Nb and In atoms form endless rows of sites under 4 Å apart.", "r²SCAN+rVV10": 31.3, "PBEsol": 28.4, "LDA": 32.1}, {"member": "1 Ta for Hf", "note": "As the cell repeats, its added Ta and In atoms form endless rows of sites under 4 Å apart.", "r²SCAN+rVV10": 34.7, "PBEsol": 31.7, "LDA": 34.7}, {"member": "1 interstitial H", "note": "By formal charges, its ions' shifts give a polarisation in µC/cm² of 1.9 in r²SCAN+rVV10, 2.1 in PBEsol and 2.3 in the LDA.", "r²SCAN+rVV10": 39.6, "PBEsol": 36.4, "LDA": 39.2}], "agreement": {"margin": 0.5, "all methods": {"on_each_member's_sign": {"agree": 4, "disagree": 0}, "on_each_pair's_order": {"agree": 6, "disagree": 0}}, "PBEsol against r²SCAN+rVV10": {"on_each_member's_sign": {"agree": 4, "disagree": 0}, "on_each_pair's_order": {"agree": 6, "disagree": 0}, "mean_difference": -3.05, "mean_absolute_difference_as_percent_of_the_mean_size": 8.3, "mean_absolute_difference_in_changes_between_members_as_percent_of_their_mean_size": 3.0}, "LDA against r²SCAN+rVV10": {"on_each_member's_sign": {"agree": 4, "disagree": 0}, "on_each_pair's_order": {"agree": 6, "disagree": 0}, "mean_difference": 0.075, "mean_absolute_difference_as_percent_of_the_mean_size": 0.9, "mean_absolute_difference_in_changes_between_members_as_percent_of_their_mean_size": 11.2}}}, {"quantity": "the permittivity between fields of ±1 MV/cm along the most polarisable axis", "methods_and_checks": ["DFT in VASP at 0 K, in small ordered cells, from structures that the learned potential PET-MAD proposed. Each functional has its own relaxations. For such cells it has no check against measurements. A doped cell is one arrangement in one shape of cell, either of which can decide the sign of a change."], "members": [{"member": "1 F for O", "r²SCAN+rVV10": 26.2, "PBEsol": 29.3, "LDA": 27.0}, {"member": "1 Nb for Hf", "note": "As the cell repeats, its added Nb and In atoms form endless rows of sites under 4 Å apart.", "r²SCAN+rVV10": 34.6, "PBEsol": 38.9, "LDA": 34.3}, {"member": "1 Ta for Hf", "note": "As the cell repeats, its added Ta and In atoms form endless rows of sites under 4 Å apart.", "r²SCAN+rVV10": 30.4, "PBEsol": 34.0, "LDA": 31.1}, {"member": "1 interstitial H", "r²SCAN+rVV10": 28.3, "PBEsol": 31.9, "LDA": 29.5}], "agreement": {"margin": 1.0, "all methods": {"on_each_member's_sign": {"agree": 4, "disagree": 0}, "on_each_pair's_order": {"agree": 6, "disagree": 0}}, "PBEsol against r²SCAN+rVV10": {"on_each_member's_sign": {"agree": 4, "disagree": 0}, "on_each_pair's_order": {"agree": 6, "disagree": 0}, "mean_difference": 3.65, "mean_absolute_difference_as_percent_of_the_mean_size": 12.2, "mean_absolute_difference_in_changes_between_members_as_percent_of_their_mean_size": 13.2}, "LDA against r²SCAN+rVV10": {"on_each_member's_sign": {"agree": 4, "disagree": 0}, "on_each_pair's_order": {"agree": 6, "disagree": 0}, "mean_difference": 0.6, "mean_absolute_difference_as_percent_of_the_mean_size": 2.5, "mean_absolute_difference_in_changes_between_members_as_percent_of_their_mean_size": 16.8}}}, {"quantity": "the gap, in eV", "methods_and_checks": ["DFT in VASP at 0 K, in small ordered cells, from structures that the learned potential PET-MAD proposed. Each functional has its own relaxations, but for the hybrids and any G₀W₀, which are on the r²SCAN+rVV10 structures. Of the checks against measurements that bear on such cells, HSE06 passed 1 and missed none, as the members' records say. A doped cell is one arrangement in one shape of cell, either of which can decide the sign of a change."], "members": [{"member": "1 F for O", "r²SCAN+rVV10": 4.55, "PBEsol": 4.0, "LDA": 3.94, "HSE06": 5.6, "dielectric-dependent hybrid": 6.19}, {"member": "1 Nb for Hf", "note": "As the cell repeats, its added Nb and In atoms form endless rows of sites under 4 Å apart.", "r²SCAN+rVV10": 3.29, "PBEsol": 2.89, "LDA": 2.85, "HSE06": 4.33, "dielectric-dependent hybrid": 4.82}, {"member": "1 Ta for Hf", "note": "As the cell repeats, its added Ta and In atoms form endless rows of sites under 4 Å apart.", "r²SCAN+rVV10": 3.78, "PBEsol": 3.31, "LDA": 3.23, "HSE06": 4.82, "dielectric-dependent hybrid": 5.35}, {"member": "1 interstitial H", "r²SCAN+rVV10": 4.54, "PBEsol": 4.01, "LDA": 3.96, "HSE06": 5.59, "dielectric-dependent hybrid": 6.15}], "agreement": {"margin": 0.02, "all methods": {"on_each_member's_sign": {"agree": 4, "disagree": 0}, "on_each_pair's_order": {"agree": 5, "disagree": 0, "too_close_to_tell": 1}}, "PBEsol against r²SCAN+rVV10": {"on_each_member's_sign": {"agree": 4, "disagree": 0}, "on_each_pair's_order": {"agree": 5, "disagree": 0, "too_close_to_tell": 1}, "mean_difference": -0.487, "mean_absolute_difference_as_percent_of_the_mean_size": 12.1, "mean_absolute_difference_in_changes_between_members_as_percent_of_their_mean_size": 11.2}, "LDA against r²SCAN+rVV10": {"on_each_member's_sign": {"agree": 4, "disagree": 0}, "on_each_pair's_order": {"agree": 5, "disagree": 0, "too_close_to_tell": 1}, "mean_difference": -0.545, "mean_absolute_difference_as_percent_of_the_mean_size": 13.5, "mean_absolute_difference_in_changes_between_members_as_percent_of_their_mean_size": 11.9}, "HSE06 against r²SCAN+rVV10": {"on_each_member's_sign": {"agree": 4, "disagree": 0}, "on_each_pair's_order": {"agree": 5, "disagree": 0, "too_close_to_tell": 1}, "mean_difference": 1.04, "mean_absolute_difference_as_percent_of_the_mean_size": 25.9, "mean_absolute_difference_in_changes_between_members_as_percent_of_their_mean_size": 0.9}, "dielectric-dependent hybrid against r²SCAN+rVV10": {"on_each_member's_sign": {"agree": 4, "disagree": 0}, "on_each_pair's_order": {"agree": 5, "disagree": 0, "too_close_to_tell": 1}, "mean_difference": 1.59, "mean_absolute_difference_as_percent_of_the_mean_size": 39.3, "mean_absolute_difference_in_changes_between_members_as_percent_of_their_mean_size": 8.1}}}]}